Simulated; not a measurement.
{"formula": "PdSe2", "space_group": "P-3m1", "property": "Bader charges", "method": {"name": "r²SCAN+rVV10, with Bader's analysis of the density", "program": "our DFT code", "known_error": "In our tests on over 100 crystals, our DFT code's and VASP's mean charges of an element differed by 0.01 e in the median, and by about 0.3 e at most, in perchlorates, where our DFT code's match a calculation with all the electrons."}, "notes": ["A Bader charge is not an oxidation state: in a salt it's usually smaller, and in an alloy it also counts how the atoms share the space.", "Our own script averages the atoms' charges, and gives any maximum of the density on a bond between two like atoms of a non-metal or metalloid to those atoms.", "Electrons between the atoms, as in an electride, count as an atom's unless the density has a maximum there."], "values": {"mean_charges_e": {"Pd": 0.27, "Se": -0.14}, "mean_basin_volumes_Å3": {"Pd": 15.8, "Se": 21.9}}, "structure": {"cell": {"a": 3.75, "c": 4.896}, "sites": [["Pd", "1a", 0, 0, 0], ["Se", "2d", "1/3", "2/3", 0.2646]], "relaxed_in": "r²SCAN+rVV10", "starting_structure": "a calculated one from the Alexandria database"}, "ground_state": {"method": "r²SCAN+rVV10", "program": "our DFT code", "energy_above_hull_meV_per_atom": 0, "magnetic_order": "none"}, "run_times": {"this_property": ["Our DFT code, r²SCAN+rVV10 single point with Bader charges (3 atoms, 3,888 k-points): 18 s on 4 vCPUs (AMD EPYC)."]}}